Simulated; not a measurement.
{"formula": "YCo2Sb2", "space_group": "P4/nmm", "property": "magnetic ground state among collinear orders", "method": {"name": "r²SCAN", "program": "dft", "known_error": "On metals of V to Ni other than oxides and halides in our tests, it told rightly whether a magnet has a net moment or is an antiferromagnet in 82 of 96, made strong magnets' net moments 14% too large on average, and gave moments to 13 of 22 that have no magnetic order. Its competing phases and elements may have used any of our builds. Put on one zero, their energies agreed within 0.13 meV per atom in nine of ten, but about one magnetic run in fifty ended in another state."}, "notes": ["The moments are spins alone, and a site's is that within a sphere whose radius is about 0.4 of its atom's shortest bond.", "A label such as Co1 counts that element's sites, in the structure's order.", "The values with spin–orbit coupling rest on a further run, with no atom moved and the spins started along c. All the others leave it out.", "Moments that are too large can reverse the polarisation's sign, as they do in iron.", "r²SCAN puts the magnetic metals Cr, Fe and Co too low in energy beside many of their compounds, so one that has been made can seem unstable, most of all where that element is among its competing phases.", "In our tests r²SCAN made most magnetic metals' net moments too large, a few by over half. A weak moment can be several times too large, and even a large one may not be real."], "caution": "Some of these results are doubtful; see the notes after them.", "values": {"magnetic_order": "ferromagnetic", "kind_of_order_is_decided_in_this_method": false, "net_moment_μB_per_formula_unit": 0.79, "magnetisation_T": 0.098, "site_moments_μB": {"Co1": 1.02, "Co2": -0.11}, "spin_polarisation_at_fermi_level_percent": -9, "with_spin_orbit": {"sizes_of_spin_moments_μB": {"Co": {"from": 0.09, "to": 1.02}}, "net_spin_moment_μB_per_formula_unit": 0.8}, "without_it_on_the_same_k_points": {"sizes_of_spin_moments_μB": {"Co": {"from": 0.09, "to": 1.02}}, "net_spin_moment_μB_per_formula_unit": 0.8}, "list_of_orders": [{"order": "parallel spins", "energy_meV_per_magnetic_atom": 0}, {"order": "spins opposed in none of the Co1–Co1 pairs at 3.08 Å, none at 4.36 Å and all at 9.86 Å", "energy_meV_per_magnetic_atom": 2.7}, {"order": "spins opposed in 1/4 of the Co1–Co1 pairs at 3.08 Å, half at 4.36 Å and none at 9.86 Å", "energy_meV_per_magnetic_atom": 29}, {"order": "spins opposed in half of the Co1–Co1 pairs at 3.08 Å, all at 4.36 Å and all at 9.86 Å", "energy_meV_per_magnetic_atom": 39}, {"order": "spins opposed in all of the Co1–Co1 pairs at 3.08 Å, none at 4.36 Å and all at 9.86 Å", "energy_meV_per_magnetic_atom": 121}]}, "structure": {"origin_choice": 2, "cell": {"a": 4.36, "c": 9.865}, "sites": [["Y", "2c", 0.25, 0.25, 0.2393], ["Co", "2a", 0.75, 0.25, 0], ["Co", "2c", 0.25, 0.25, 0.62], ["Sb", "2b", 0.75, 0.25, 0.5], ["Sb", "2c", 0.25, 0.25, 0.8686]], "relaxed_in": "r²SCAN", "starting_structure": "a guess, made by putting other elements into a structure that a learned potential had relaxed, and scaling its cell"}, "ground_state": {"method": "r²SCAN", "program": "dft", "energy_above_hull_meV_per_atom": 207}, "notes_on_the_results": {"notes": ["By their coarse meshes of k-points, the list's energies can be several meV off.", "The polarisation is averaged over about 0.1 eV, and is negative since it favours the minority spin.", "The magnetic order is undecided, since the lowest states are too close to rank with confidence. One of them has opposed spins and no net moment, and the values are for another.", "This is the lowest state found from ten collinear starts. The list's distances and energies, per magnetic atom, are from rougher runs with fewer k-points, on the structure relaxed from parallel spins. With the full k-points, and relaxed only where that promised a gain, the best other state lies 1.2 meV per magnetic atom higher. The list leaves out further states, from +41 up. The atoms that count as magnetic here are half of the Co."]}}